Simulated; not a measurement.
{"material": "Ru(0001) on HfN(110) (rock salt structure)", "family": "metal films on conducting carbides and nitrides", "design": {"metal": "Ru(0001)", "substrate": "HfN(110)"}, "interface": "Ru(0001) on HfN(110) (rock salt structure)", "metal_structure": "hcp", "model": "A clean film on a clean face, at 0 K. It is strained to a common cell with at least six of its atoms to a layer, and never to a smaller one or a multiple of that, even where the two lattices match, so it usually meets the face at many different sites. The work of adhesion is the work to part them, or twice the metal's surface energy if that is less. The contact angle follows from it by the Young–Dupré equation.", "method": "r²SCAN+rVV10 with PAW at 450 eV, in the DFT code. The learned potential PET-MAD searched for the face's reconstruction and the film's placing, and DFT relaxed the lowest that it found, with the ceramic's lower half held and the film's outer layers rigid. There is no dipole correction. Each material's crystal and surface energy, and an insulator's band edges, were calculated once beforehand, and aren't among this design's timed runs.", "check_against_measurements": {"summary": "The work of adhesion was compared with published wetting, mostly read at second hand (Samsonov 1980, Xiao 1996, Nicholas 1998, Frage 2002, and others). Nearly all is of liquid drops, whose works were divided by 0.78, the median ratio of the liquids' measured tensions to the calculated surface energies. Only six pairs on these crystals were scored, too few for a verdict. Changes between Ag, Cu, Co and Ni on TiN were 0.89 J/m² off, against 1.68 for predicting none. The one change of substrate was 2.7 J/m² off, against a single doubtful angle for Co on ZrN, so the least change is supported only for a change of metal. On TiN and TiC, Ag, Cu, Co and Sn came out 0.5 to 1.2 J/m² too high. Pairs that reacted in the laboratory or were disputed were left out, though some are allowed here, such as Co on TiC. The angle was not scored, and the height is unchecked. Those six are all on the rock salt structure. Two that were found later, Cu on Mo₂C and Ag on Ti₂SnC, were missed by 0.1 and 0.2 J/m². The second was calculated to wet fully, so its value is just twice silver's surface energy. The other structures are unchecked, as are films of Sb, Bi and compounds.", "properties": {"work of adhesion": {"bar": "missed, with an error in a change of 1.30 J/m² where at most 0.45 was allowed, on 4 independent changes where 8 were needed", "least_change_taken_as_resolved": "1.5 J/m²"}}}, "caution": "Some of these results are doubtful; see the notes after them.", "work_of_adhesion_J_per_m2": 4.17, "work_to_part_J_per_m2": 4.17, "work_to_part_before_sides_relax_J_per_m2": 5.1, "work_to_part_by_PET_MAD_J_per_m2": 3.53, "given_back_as_sides_relax_J_per_m2": {"film": 0.84, "ceramic": 0.09}, "contact_angle_degrees": 73, "metal_surface_energy_J_per_m2": 3.24, "ceramic_surface_energy_mean_of_both_faces_J_per_m2": 3.13, "first_layer_above_highest_ceramic_atom_angstrom": 2.13, "first_layer_to_nearest_ceramic_atom": {"Ru–N": {"least_angstrom": 2.12, "mean_angstrom": 2.93, "film_atoms": 14, "film_atoms_near_the_least": 5, "near_means_within_angstrom": 0.35}, "Ru–Hf": {"least_angstrom": 2.52, "mean_angstrom": 2.83, "film_atoms": 14, "film_atoms_near_the_least": 8, "near_means_within_angstrom": 0.35}}, "in_the_top_angstrom_of_a_cell_of_the_bare_face": "1 Hf and 1 N", "area_angstrom2": 86.5, "film_principal_strains": [0.0152, -0.033], "angle_as_laid_between_film_shortest_in_plane_bond_and_face_shortest_repeat_degrees": 0.0, "k_mesh": [6, 2, 1], "structure_relaxed_by_PET_MAD": {"cell_angstrom": [[0.0, 4.515, 0.0], [-19.156, 0.0, 0.0], [0.0, 0.0, 27.671]], "elements": ["N", "N", "N", "N", "N", "N", "Hf", "Hf", "Hf", "Hf", "Hf", "Hf", "N", "N", "N", "N", "N", "N", "Hf", "Hf", "Hf", "Hf", "Hf", "Hf", "N", "N", "N", "N", "N", "N", "Hf", "Hf", "Hf", "Hf", "Hf", "Hf", "N", "N", "N", "N", "N", "N", "Hf", "Hf", "Hf", "Hf", "Hf", "Hf", "N", "N", "N", "N", "N", "N", "Hf", "Hf", "Hf", "Hf", "Hf", "Hf", "N", "N", "N", "N", "N", "N", "Hf", "Hf", "Hf", "Hf", "Hf", "Hf", "Ru", "Ru", "Ru", "Ru", "Ru", "Ru", "Ru", "Ru", "Ru", "Ru", "Ru", "Ru", "Ru", "Ru", "Ru", "Ru", "Ru", "Ru", "Ru", "Ru", "Ru", "Ru", "Ru", "Ru", "Ru", "Ru", "Ru", "Ru", "Ru", "Ru", "Ru", "Ru", "Ru", "Ru", "Ru", "Ru", "Ru", "Ru", "Ru", "Ru", "Ru", "Ru", "Ru", "Ru", "Ru", "Ru", "Ru", "Ru", "Ru", "Ru", "Ru", "Ru", "Ru", "Ru", "Ru", "Ru"], "positions_angstrom": [[-15.965, 2.262, 5.567], [-12.772, 2.262, 5.567], [-9.58, 2.262, 5.567], [-6.387, 2.262, 5.567], [-3.194, 2.262, 5.567], [-0.002, 2.262, 5.567], [-15.965, 0.004, 5.5], [-12.772, 0.004, 5.5], [-9.579, 0.004, 5.5], [-6.387, 0.004, 5.5], [-3.194, 0.004, 5.5], [-0.002, 0.004, 5.5], [-14.368, 0.005, 7.036], [-11.175, 0.005, 7.036], [-7.983, 0.005, 7.036], [-4.79, 0.005, 7.036], [-1.598, 0.005, 7.036], [-17.561, 0.005, 7.036], [-14.369, 2.262, 6.962], [-11.176, 2.262, 6.962], [-7.983, 2.262, 6.962], [-4.791, 2.262, 6.962], [-1.598, 2.262, 6.962], [-17.561, 2.262, 6.962], [-15.963, 2.258, 8.647], [-12.77, 2.258, 8.647], [-9.578, 2.258, 8.647], [-6.385, 2.258, 8.647], [-3.193, 2.258, 8.647], [0.0, 2.258, 8.647], [-15.963, 0.0, 8.647], [-12.77, 0.0, 8.647], [-9.578, 0.0, 8.647], [-6.385, 0.0, 8.647], [-3.193, 0.0, 8.647], [0.0, 0.0, 8.647], [-14.35, 0.002, 10.277], [-11.169, 0.002, 10.273], [-7.972, 0.002, 10.238], [-4.798, 0.002, 10.238], [-1.602, 0.002, 10.272], [-17.576, 0.002, 10.278], [-14.361, 2.26, 10.252], [-11.158, 2.259, 10.241], [-7.977, 2.26, 10.232], [-4.798, 2.26, 10.232], [-1.617, 2.259, 10.242], [-17.571, 2.26, 10.252], [-15.964, 2.262, 11.871], [-12.707, 2.256, 11.901], [-9.532, 2.257, 11.871], [-6.387, 2.258, 11.858], [-3.243, 2.257, 11.871], [-0.067, 2.256, 11.901], [-15.967, 0.003, 11.904], [-12.717, -0.0, 11.954], [-9.523, 0.0, 11.898], [-6.389, 0.002, 11.884], [-3.255, 0.001, 11.898], [-0.061, 0.001, 11.952], [-14.282, -0.005, 13.337], [-11.073, -0.004, 13.35], [-7.939, -0.003, 13.336], [-4.832, -0.002, 13.336], [-1.698, -0.004, 13.347], [-17.649, -0.003, 13.339], [-14.33, 2.261, 13.493], [-11.054, 2.262, 13.531], [-7.935, 2.266, 13.538], [-4.841, 2.266, 13.538], [-1.721, 2.264, 13.531], [-17.603, 2.262, 13.492], [-2.092, -0.051, 15.541], [-0.708, 2.218, 15.867], [-4.954, -0.053, 15.536], [-3.496, 2.22, 15.789], [-7.82, -0.053, 15.537], [-6.388, 2.219, 15.779], [-10.682, -0.05, 15.544], [-9.281, 2.22, 15.788], [-13.425, -0.058, 15.774], [-12.071, 2.217, 15.865], [-15.969, 0.047, 14.68], [-14.735, 2.23, 15.972], [-18.504, -0.058, 15.77], [-17.197, 2.231, 15.97], [-3.623, 0.631, 17.782], [-2.244, 2.948, 17.885], [-6.387, 0.624, 17.772], [-4.994, 2.939, 17.853], [-9.152, 0.631, 17.781], [-7.781, 2.939, 17.853], [-11.878, 0.645, 17.84], [-10.532, 2.948, 17.885], [-14.627, 0.647, 17.935], [-13.262, 2.96, 17.944], [-17.303, 0.646, 17.934], [-15.966, 2.964, 18.022], [-0.896, 0.644, 17.84], [-18.668, 2.961, 17.944], [-2.282, -0.058, 20.043], [-0.914, 2.2, 20.043], [-5.019, -0.058, 20.043], [-3.65, 2.2, 20.043], [-7.755, -0.058, 20.043], [-6.387, 2.2, 20.043], [-10.492, -0.058, 20.043], [-9.124, 2.2, 20.043], [-13.228, -0.058, 20.043], [-11.86, 2.2, 20.043], [-15.965, -0.058, 20.043], [-14.597, 2.2, 20.043], [-18.701, -0.058, 20.043], [-17.333, 2.2, 20.043], [-3.65, 0.694, 22.17], [-2.282, 2.952, 22.17], [-6.387, 0.694, 22.17], [-5.019, 2.952, 22.17], [-9.124, 0.694, 22.17], [-7.755, 2.952, 22.17], [-11.86, 0.694, 22.17], [-10.492, 2.952, 22.17], [-14.597, 0.694, 22.17], [-13.228, 2.952, 22.17], [-17.333, 0.694, 22.17], [-15.965, 2.952, 22.17], [-0.914, 0.694, 22.17], [-18.701, 2.952, 22.17]]}, "structure_relaxed_by_DFT": {"cell_angstrom": [[0.0, 4.515, 0.0], [-19.156, 0.0, 0.0], [0.0, 0.0, 27.671]], "elements": ["N", "N", "N", "N", "N", "N", "Hf", "Hf", "Hf", "Hf", "Hf", "Hf", "N", "N", "N", "N", "N", "N", "Hf", "Hf", "Hf", "Hf", "Hf", "Hf", "N", "N", "N", "N", "N", "N", "Hf", "Hf", "Hf", "Hf", "Hf", "Hf", "N", "N", "N", "N", "N", "N", "Hf", "Hf", "Hf", "Hf", "Hf", "Hf", "N", "N", "N", "N", "N", "N", "Hf", "Hf", "Hf", "Hf", "Hf", "Hf", "N", "N", "N", "N", "N", "N", "Hf", "Hf", "Hf", "Hf", "Hf", "Hf", "Ru", "Ru", "Ru", "Ru", "Ru", "Ru", "Ru", "Ru", "Ru", "Ru", "Ru", "Ru", "Ru", "Ru", "Ru", "Ru", "Ru", "Ru", "Ru", "Ru", "Ru", "Ru", "Ru", "Ru", "Ru", "Ru", "Ru", "Ru", "Ru", "Ru", "Ru", "Ru", "Ru", "Ru", "Ru", "Ru", "Ru", "Ru", "Ru", "Ru", "Ru", "Ru", "Ru", "Ru", "Ru", "Ru", "Ru", "Ru", "Ru", "Ru", "Ru", "Ru", "Ru", "Ru", "Ru", "Ru"], "positions_angstrom": [[-15.965, 2.262, 5.567], [-12.772, 2.262, 5.567], [-9.58, 2.262, 5.567], [-6.387, 2.262, 5.567], [-3.194, 2.262, 5.567], [-0.002, 2.262, 5.567], [-15.965, 0.004, 5.5], [-12.772, 0.004, 5.5], [-9.579, 0.004, 5.5], [-6.387, 0.004, 5.5], [-3.194, 0.004, 5.5], [-0.002, 0.004, 5.5], [-14.368, 0.005, 7.036], [-11.175, 0.005, 7.036], [-7.983, 0.005, 7.036], [-4.79, 0.005, 7.036], [-1.598, 0.005, 7.036], [-17.561, 0.005, 7.036], [-14.369, 2.262, 6.962], [-11.176, 2.262, 6.962], [-7.983, 2.262, 6.962], [-4.791, 2.262, 6.962], [-1.598, 2.262, 6.962], [-17.561, 2.262, 6.962], [-15.963, 2.258, 8.647], [-12.77, 2.258, 8.647], [-9.578, 2.258, 8.647], [-6.385, 2.258, 8.647], [-3.193, 2.258, 8.647], [0.0, 2.258, 8.647], [-15.963, 0.0, 8.647], [-12.77, 0.0, 8.647], [-9.578, 0.0, 8.647], [-6.385, 0.0, 8.647], [-3.193, 0.0, 8.647], [0.0, 0.0, 8.647], [-14.373, -0.003, 10.262], [-11.168, -0.005, 10.273], [-7.972, -0.006, 10.244], [-4.8, -0.006, 10.244], [-1.604, -0.005, 10.273], [-17.556, -0.003, 10.261], [-14.354, 2.255, 10.262], [-11.155, 2.252, 10.251], [-7.978, 2.252, 10.246], [-4.793, 2.252, 10.246], [-1.616, 2.252, 10.251], [-17.573, 2.255, 10.262], [-15.965, 2.259, 11.855], [-12.706, 2.252, 11.887], [-9.528, 2.254, 11.857], [-6.386, 2.254, 11.849], [-3.245, 2.254, 11.857], [-0.068, 2.253, 11.887], [-15.966, -0.001, 11.903], [-12.732, -0.005, 11.922], [-9.526, -0.005, 11.894], [-6.387, -0.003, 11.884], [-3.247, -0.004, 11.894], [-0.042, -0.005, 11.922], [-14.268, -0.005, 13.334], [-11.089, -0.01, 13.313], [-7.943, -0.005, 13.322], [-4.83, -0.005, 13.322], [-1.684, -0.009, 13.314], [-17.663, -0.004, 13.336], [-14.322, 2.258, 13.457], [-11.066, 2.248, 13.494], [-7.939, 2.254, 13.528], [-4.834, 2.254, 13.528], [-1.708, 2.248, 13.494], [-17.609, 2.258, 13.457], [-2.108, -0.016, 15.552], [-0.721, 2.23, 15.827], [-4.971, -0.023, 15.554], [-3.498, 2.234, 15.776], [-7.801, -0.023, 15.554], [-6.386, 2.236, 15.776], [-10.664, -0.016, 15.551], [-9.274, 2.234, 15.777], [-13.41, -0.038, 15.742], [-12.05, 2.231, 15.828], [-15.964, 0.042, 14.598], [-14.721, 2.252, 15.945], [-18.516, -0.039, 15.74], [-17.204, 2.25, 15.945], [-3.622, 0.656, 17.785], [-2.251, 2.943, 17.884], [-6.386, 0.653, 17.78], [-4.995, 2.936, 17.846], [-9.15, 0.656, 17.786], [-7.777, 2.936, 17.846], [-11.872, 0.67, 17.822], [-10.52, 2.944, 17.885], [-14.638, 0.646, 17.917], [-13.246, 2.963, 17.914], [-17.291, 0.646, 17.918], [-15.964, 2.981, 17.987], [-0.9, 0.67, 17.822], [-18.68, 2.962, 17.913], [-2.281, -0.051, 19.984], [-0.913, 2.206, 19.984], [-5.018, -0.051, 19.984], [-3.65, 2.206, 19.984], [-7.754, -0.051, 19.984], [-6.386, 2.206, 19.984], [-10.491, -0.051, 19.984], [-9.123, 2.206, 19.984], [-13.227, -0.051, 19.984], [-11.859, 2.206, 19.984], [-15.964, -0.051, 19.984], [-14.596, 2.206, 19.984], [-18.7, -0.051, 19.984], [-17.332, 2.206, 19.984], [-3.65, 0.701, 22.112], [-2.281, 2.959, 22.112], [-6.386, 0.701, 22.112], [-5.018, 2.959, 22.112], [-9.123, 0.701, 22.112], [-7.754, 2.959, 22.112], [-11.859, 0.701, 22.112], [-10.491, 2.959, 22.112], [-14.596, 0.701, 22.112], [-13.227, 2.959, 22.112], [-17.332, 0.701, 22.112], [-15.964, 2.959, 22.112], [-0.913, 0.701, 22.112], [-18.7, 2.959, 22.112]]}, "notes_on_the_results": {"warnings": ["The first layer has been pulled out of shape. For 1 of its 14 Ru, the nearest atom of the film's other layers is 3.63 Å away, against 2.61 Å as it was laid. Parting the film just behind that layer wasn't calculated."]}, "run_times": ["search of a film's placings with PET-MAD (128 atoms): 128 s on 16 vCPUs (AMD EPYC).", "r²SCAN+rVV10 relaxation of a slab, 5 runs (56 to 128 atoms): 121 to 1,013 s each on 16 vCPUs (AMD EPYC, Intel Xeon)."]}